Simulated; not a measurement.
{"formula": "NiNb2O6", "space_group": "C2/m", "property": "band gap", "method": {"name": "HSE06, without phonons or spin–orbit coupling", "program": "dft", "known_error": "In our tests on 44 magnetic insulators of 3d metals, HSE06 missed the measured gap, mostly an edge of absorption, by 0.7 eV on average, and was usually too wide."}, "notes": ["Excitations within a partly filled d shell can absorb light far below this gap.", "Coordinates of k are in the reciprocal axes of the conventional cell.", "The remaining notes are on the crystal's structure and ground state.", "r²SCAN+U can choose the wrong magnetic order, or give one to a crystal that really has none."], "structure": {"cell": {"a": 9.07, "b": 6.591, "c": 7.371, "beta": 112.35}, "sites": [["Ni", "4i", 0.3407, 0, 0.8377], ["Nb", "2a", 0, 0, 0], ["Nb", "2c", 0, 0, 0.5], ["Nb", "4i", 0.3457, 0, 0.3155], ["O", "4g", 0, 0.2908, 0], ["O", "4i", 0.1057, 0, 0.3011], ["O", "4i", 0.2332, 0, 0.0396], ["O", "4i", 0.4327, 0, 0.6236], ["O", "8j", 0.1571, 0.2003, 0.6593]], "relaxed_in": "r²SCAN+U (U = 2.4 eV on Ni)", "starting_structure": "a calculated one from the Materials Project"}, "values": {"band_gap_eV": 3.04, "gap_type": "indirect", "valence_top_at": "zone-boundary point k = (0, 0, 0.5)", "conduction_bottom_at": "zone-boundary point k = (0.5, 0.5, 0)", "least_direct_gap_eV": 3.35, "least_direct_gap_at": "zone-boundary point k = (0.5, 0.5, 0)", "sizes_of_the_largest_moments_within_atomic_spheres_μB": {"Ni": 1.71}}, "measured": ["Measured on NiNb2O6 (columbite-type orthorhombic, Pbcn): band gap 2.2 eV."], "ground_state": {"method": "r²SCAN+U", "program": "dft", "energy_above_hull_meV_per_atom": 65, "band_gap_eV": 2.13, "magnetic_order": "antiferromagnetic"}, "notes_on_the_results": {"notes": ["The remaining notes are on the crystal's structure and ground state.", "The crystal lies 65 meV per atom above another structure of this formula, a measured one (COD 2002316) in space group Pbcn."]}, "run_times": {"this_property": ["HSE06 single point with band energies (18 atoms, 45 k-points, bands at 9 k-points, spin-polarised): 1.7 min on 16 vCPUs (AMD EPYC)."]}}